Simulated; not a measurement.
{"series": "Loss of OSiMe3 from MH(OSiMe3) as a radical, in the gas", "what_changes": "the central atom, M", "about": "These values are gathered from the members' own records, and the series may have further members that aren't given here. A pair of members is compared in the methods that have both. The methods disagree on it if two put it in opposite orders, each by more than any stated margin, and it's otherwise too close to tell if one is within that margin. Signs are counted likewise. A percentage is null where the mean size is within the margin. Agreement between methods doesn't show that they're right.", "quantities": [{"quantity": "the reaction's enthalpy at 298 K, in kJ/mol", "methods_and_checks": ["Single points, in Gaussian bases, on PBE0-D3(BJ) structures, with shared vibrational and spin–orbit terms. CCSD(T) is in a triple-zeta basis, with MP2's correction to quadruple zeta. A member may never have been made. The check that follows covers only the members that are marked as within it. On 36 measured main-group bond enthalpies (nearly all to H, halogens or alkyls, and none of them to Ga or In), ωB97M-V is off by a mean of 10 kJ/mol (3.1%), and passes the marks that were set beforehand."], "members": [{"member": "ZnH(OSiMe3)", "note": "ωB97M-V's reaction energy is 28 kJ/mol below CCSD(T)'s 486 (both electronic), so the main value is unsure.", "ωB97M-V": 445.9, "PBE0-D3(BJ)": 427.1, "r²SCAN-D4": 428.6, "ωB97M(2)": 458.1, "CCSD(T)": 474.0}, {"member": "SeH(OSiMe3)", "ωB97M-V": 258.7, "PBE0-D3(BJ)": 254.3, "r²SCAN-D4": 245.4, "ωB97M(2)": 270.1, "CCSD(T)": 265.4}, {"member": "TeH(OSiMe3)", "note": "TeH has a degenerate ground state, whose spin–orbit lowering (about 22 kJ/mol to first order) is treated only roughly, and may be missed in part or wholly. Every method shares that error.", "ωB97M-V": 254.2, "PBE0-D3(BJ)": 248.8, "r²SCAN-D4": 240.4, "ωB97M(2)": 265.9, "CCSD(T)": 264.0}], "agreement": {"margin": 4.0, "all methods": {"on_each_member's_sign": {"agree": 3, "disagree": 0}, "on_each_pair's_order": {"agree": 2, "disagree": 0, "too_close_to_tell": 1}}, "PBE0-D3(BJ) against ωB97M-V": {"on_each_member's_sign": {"agree": 3, "disagree": 0}, "on_each_pair's_order": {"agree": 3, "disagree": 0}, "mean_difference": -9.53, "mean_absolute_difference_as_percent_of_the_mean_size": 3.0, "mean_absolute_difference_in_changes_between_members_as_percent_of_their_mean_size": 7.5}, "r²SCAN-D4 against ωB97M-V": {"on_each_member's_sign": {"agree": 3, "disagree": 0}, "on_each_pair's_order": {"agree": 3, "disagree": 0}, "mean_difference": -14.8, "mean_absolute_difference_as_percent_of_the_mean_size": 4.6, "mean_absolute_difference_in_changes_between_members_as_percent_of_their_mean_size": 2.1}, "ωB97M(2) against ωB97M-V": {"on_each_member's_sign": {"agree": 3, "disagree": 0}, "on_each_pair's_order": {"agree": 3, "disagree": 0}, "mean_difference": 11.8, "mean_absolute_difference_as_percent_of_the_mean_size": 3.7, "mean_absolute_difference_in_changes_between_members_as_percent_of_their_mean_size": 0.4}, "CCSD(T) against ωB97M-V": {"on_each_member's_sign": {"agree": 3, "disagree": 0}, "on_each_pair's_order": {"agree": 2, "disagree": 0, "too_close_to_tell": 1}, "mean_difference": 14.9, "mean_absolute_difference_as_percent_of_the_mean_size": 4.7, "mean_absolute_difference_in_changes_between_members_as_percent_of_their_mean_size": 11.2}}}, {"quantity": "the length of the bond that breaks, in Å", "methods_and_checks": ["Relaxed in PBE0-D3(BJ), in the DFT code. On 33 measured gas-phase bond lengths, PBE0-D3(BJ) is off by a mean of 0.009 Å (0.5%), and passes the marks that were set beforehand."], "members": [{"member": "ZnH(OSiMe3)", "PBE0-D3(BJ)": 1.748}, {"member": "SeH(OSiMe3)", "PBE0-D3(BJ)": 1.792}, {"member": "TeH(OSiMe3)", "PBE0-D3(BJ)": 1.95}]}]}